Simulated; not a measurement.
{"formula": "CuGa3As2Te2", "space_group": "P-4m2", "property": "self-trapping of a carrier as a small polaron", "of": {"carrier": "hole"}, "method": {"name": "r²SCAN+rVV10 supercell at one k-point, searched from several distortions in PBEsol, with the carrier's self-interaction avoided by taking its energy from an orbital of the distorted, neutral cell and its forces from a run with a twentieth of it", "program": "VASP 6.6.1, with our DFT code for the permittivities", "known_error": "In 34 cases in oxides and halides, of which only three were free holes, it agreed with measurement on whether a carrier traps itself."}, "notes": ["A starting distortion around a single atom was calculated for Cu, Te and As, and for no other element.", "Only a few of the crystal's bonds and sites were distorted, so a trap elsewhere isn't ruled out.", "The values leave out spin–orbit coupling.", "The remaining notes are on the crystal's structure and ground state.", "r²SCAN+rVV10 puts Cu's and Ag's filled d levels too high, so such a compound's gap is typically 0.6 to 1.1 eV too narrow, and can close.", "With spin–orbit coupling a gap in r²SCAN+rVV10 is usually too narrow, so it needn't be nearer the real one than the gap without."], "values": {"trapping_energy_eV": 0.0}, "structure": {"cell": {"a": 4.098, "c": 11.733}, "sites": [["Cu", "1a", 0, 0, 0], ["Ga", "1d", 0, 0, 0.5], ["Ga", "2f", 0.5, 0.5, 0.2653], ["As", "2g", 0, 0.5, 0.3822], ["Te", "2g", 0, 0.5, 0.8742]], "relaxed_in": "r²SCAN+rVV10", "starting_structure": "a calculated one, made by putting other elements into a structure from the Materials Project or the Crystallography Open Database and relaxing it with the learned potential PET-OMat"}, "ground_state": {"method": "r²SCAN+rVV10", "program": "our DFT code", "energy_above_hull_meV_per_atom": 16, "magnetic_order": "none"}, "notes_on_the_results": {"notes": ["The supercell has 64 atoms, and its images lie 11.6 Å apart. In that cell, at one mean-value k-point, away from Γ, VASP relaxed six starting distortions with PBEsol, in which none bound the hole, and then the likeliest of them with r²SCAN+rVV10. In r²SCAN+rVV10, at that k-point, the undistorted cell's highest filled orbital is 44% on Cu, 39% on Te, 9% on As and 8% on Ga, counting only what lies within spheres about the atoms.", "No self-trapped hole was found. From the likeliest starting structure it spread too far to count as localised in both functionals, even when the forces that it exerts on the atoms were artificially increased. So the trapping energy is given as 0. A large polaron, wider than the cell, isn't ruled out."]}, "run_times": {"this_property": ["Our DFT code, r²SCAN single point, 2 runs (8 atoms): 11 s (50 k-points) and 14 s (196 k-points) on 4 vCPUs (AMD EPYC).", "Our DFT code, r²SCAN single point with band energies, 2 runs (8 atoms, 128 k-points): 13 s (bands at 10 k-points) and 30 s (bands at 85 k-points) on 4 vCPUs (AMD EPYC).", "Our DFT code, r²SCAN DFPT permittivity and Born charges with their ground state (8 atoms, 50 k-points): 6.3 min on 4 vCPUs (AMD EPYC).", "Our DFT code, r²SCAN DFPT Γ-point phonons with their ground state (8 atoms, 50 k-points): 22 min on 4 vCPUs (AMD EPYC)."]}}